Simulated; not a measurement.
{"formula": "NbVIr2", "space_group": "P4/mmm", "property": "altermagnetism and spin splitting", "method": {"name": "r²SCAN", "program": "dft", "known_error": "Its classing of a given order agreed with a second analysis for all 137 antiferromagnets in our tests, so it is as sure as the calculated order and structure."}, "notes": ["The values leave out spin–orbit coupling.", "The remaining notes are on the crystal's structure and ground state.", "r²SCAN can give a metal moments that are too large, or that the real one lacks, and can choose the wrong order."], "caution": "The crystal's structure or ground state is in some doubt; see the notes after the results.", "structure": {"cell": {"a": 3.988, "c": 3.753}, "sites": [["Nb", "1a", 0, 0, 0], ["V", "1c", 0.5, 0.5, 0], ["Ir", "2e", 0, 0.5, 0.5]], "relaxed_in": "r²SCAN", "starting_structure": "a calculated one from the Alexandria database"}, "values": {"is_altermagnet": false, "largest_spin_moment_within_a_sphere_μB": 1.36}, "ground_state": {"method": "r²SCAN", "program": "dft", "energy_above_hull_meV_per_atom": 30, "magnetic_order": "antiferromagnetic"}, "notes_on_the_results": {"notes": ["In the calculated order, spins are opposed in all of the V–V pairs at 3.75 Å and in half at 3.99 Å. The real crystal's pattern can be another.", "It isn't an altermagnet, since a translation takes one spin's atoms to the other's, which makes the two spins' bands the same at every k-point. None of the orders that were searched is one.", "The remaining notes are on the crystal's structure and ground state.", "In its magnetic order, a distortion strains the crystal by up to 0.4%, which is averaged out in the structure that is given."]}}